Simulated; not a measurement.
{"formula": "Ga2O3", "space_group": "R3m", "property": "band gap under pressure", "method": {"name": "r²SCAN, from cells of slightly less and more volume with the shape and atoms relaxed, at 0 K", "program": "dft", "known_error": "In our tests of r²SCAN on nine mostly stiff crystals without moments, the gap's dE/d ln V was on average 1.0 eV from the measured one and its dE/dP 7 meV per GPa, though a soft crystal's error per GPa can be many times that."}, "notes": ["The remaining notes are on the crystal's structure and ground state.", "The gap in r²SCAN is typically 20 to 30% too narrow, by our tests."], "caution": "The crystal's structure or ground state is in some doubt; see the notes after the results.", "values": {"gap_slope_with_pressure_meV_per_GPa": 41.4, "gap_slope_with_log_volume_eV": -8.84, "least_direct_gap_slope_with_log_volume_eV": -8.84, "hydrostatic_bulk_modulus_GPa": 213}, "measured": ["Measured on Ga2O3 (β, C2/m): bulk modulus 202 GPa."], "structure": {"cell": {"a": 3.141, "c": 17.895}, "sites": [["Ga", "3a", 0, 0, 0], ["Ga", "3a", 0, 0, 0.5002], ["O", "3a", 0, 0, 0.1117], ["O", "3a", 0, 0, 0.6648], ["O", "3a", 0, 0, 0.8861]], "relaxed_in": "r²SCAN", "starting_structure": "a calculated one from the Alexandria database"}, "ground_state": {"method": "r²SCAN", "program": "dft", "energy_above_hull_meV_per_atom": 87, "band_gap_eV": 2.7, "magnetic_order": "none"}, "notes_on_the_results": {"notes": ["With 2% less and more volume (steps of 0.02 in ln V), and the shape and atoms relaxed, the pressure changes by +4.46 and −4.07 GPa, which is a bulk modulus of 213 GPa. Each 1% of volume changes a by 0.29% and c by 0.42%.", "The r²SCAN gap changes by +178 meV when squeezed and by −176 meV when stretched, so dE/d ln V is −8.84 eV and dE/dP is 41.4 meV per GPa.", "The gap stays direct, so the least direct gap has nearly the same slope.", "The remaining notes are on the crystal's structure and ground state.", "The crystal lies 87 meV per atom above another structure of this formula, a measured one (COD 2004987) in space group C2/m."]}, "run_times": {"this_property": ["r²SCAN relaxation in a fixed cell, 5 runs (5 atoms, 864 k-points): from 11 s (2 steps) to 21 s (5 steps) on 4 vCPUs (Intel Xeon), summing to 81 s.", "r²SCAN single point with band energies, 3 runs (5 atoms): from 6 s (256 k-points, bands at 50 k-points) to 7 s (256 k-points, bands at 59 k-points) on 4 vCPUs (Intel Xeon), summing to 19 s.", "Together these used 6.7 vCPU-minutes."]}}